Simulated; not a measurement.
{"formula": "Ag2SiF8", "space_group": "C2/m", "property": "infrared spectrum", "method": {"name": "r²SCAN, from the harmonic vibrations at Γ and the Born charges, with those charges from Berry phases, and with the electronic permittivity in HSE06", "program": "dft", "known_error": "In our tests of r²SCAN on 200 measured infrared and Raman lines of 41 crystals, half of the frequencies were within 1.6% and nine in ten within 7%, soft ones worst, but no intensity was compared with a measurement; none of those tests was on a magnet."}, "notes": ["In our tests HSE06's electronic permittivity was 5% below the measured one in MnO, and 7 to 25% below PBEsol+U's in four oxides.", "By symmetry, the optical modes are 9Ag + 6Bg, seen in Raman spectra alone; and 6Au + 9Bu, seen in infrared spectra alone.", "Only a few kinds of bond are examined in naming a mode's motion, so it may also stretch others.", "The lines are at their harmonic, transverse frequencies. Stability away from Γ wasn't calculated. Intensities are areas, averaged over directions and for a mole of the formula as it's written. A relative one has the largest as 100, and is null where symmetry forbids the line. Brackets give the direction of the field that is absorbed. Only the main shares of the kinetic energy are given.", "The remaining notes are on the crystal's structure and ground state.", "r²SCAN can choose the wrong magnetic order, or give one to a crystal that really has none."], "caution": "The crystal's structure or ground state is in some doubt; see the notes after the results.", "structure": {"cell": {"a": 8.757, "b": 6.974, "c": 4.58, "beta": 92.4}, "sites": [["Ag", "4i", 0.3584, 0, 0.7468], ["Si", "2a", 0, 0, 0], ["F", "4i", 0.1208, 0, 0.7121], ["F", "4i", 0.4088, 0, 0.2575], ["F", "8j", 0.1095, 0.1689, 0.1657]], "relaxed_in": "r²SCAN", "starting_structure": "a calculated one from the Alexandria database"}, "values": {"infrared_active_lines": 15, "strongest_line_cm-1": 624, "its_intensity_km_per_mol": 1190, "total_intensity_km_per_mol": 4027, "highest_polar_longitudinal_frequency_cm-1": 828, "lines": [{"frequency_cm-1": 57, "symmetry": "Bu (⊥ b)", "relative_intensity": 2, "raman_active": false, "kinetic_energy": "F 59%, Ag 29%", "motion": "shifts SiF₆ groups"}, {"frequency_cm-1": 61, "symmetry": "Bg", "relative_intensity": null, "raman_active": true, "kinetic_energy": "F 78%, Ag 22%", "motion": "turns SiF₆ groups"}, {"frequency_cm-1": 88, "symmetry": "Bg", "relative_intensity": null, "raman_active": true, "kinetic_energy": "F 57%, Ag 43%", "motion": "turns SiF₆ groups"}, {"frequency_cm-1": 93, "symmetry": "Ag", "relative_intensity": null, "raman_active": true, "kinetic_energy": "Ag 56%, F 44%"}, {"frequency_cm-1": 122, "symmetry": "Ag", "relative_intensity": null, "raman_active": true, "kinetic_energy": "Ag 90%"}, {"frequency_cm-1": 159, "symmetry": "Au (∥ b)", "relative_intensity": 0, "raman_active": false, "kinetic_energy": "F 94%"}, {"frequency_cm-1": 163, "symmetry": "Bg", "relative_intensity": null, "raman_active": true, "kinetic_energy": "F 100%"}, {"frequency_cm-1": 170, "symmetry": "Bu (⊥ b)", "relative_intensity": 11, "raman_active": false, "kinetic_energy": "F 66%, Ag 26%"}, {"frequency_cm-1": 171, "symmetry": "Au (∥ b)", "relative_intensity": 16, "raman_active": false, "kinetic_energy": "F 55%, Ag 42%"}, {"frequency_cm-1": 178, "symmetry": "Bg", "relative_intensity": null, "raman_active": true, "kinetic_energy": "F 65%, Ag 35%", "motion": "turns SiF₆ groups"}, {"frequency_cm-1": 216, "symmetry": "Ag", "relative_intensity": null, "raman_active": true, "kinetic_energy": "F 70%, Ag 30%"}, {"frequency_cm-1": 234, "symmetry": "Au (∥ b)", "relative_intensity": 0, "raman_active": false, "kinetic_energy": "F 99%", "motion": "bends SiF₆ groups"}, {"frequency_cm-1": 261, "symmetry": "Bu (⊥ b)", "relative_intensity": 28, "raman_active": false, "kinetic_energy": "F 85%, Ag 15%", "motion": "stretches Ag–F"}, {"frequency_cm-1": 281, "symmetry": "Au (∥ b)", "relative_intensity": 2, "raman_active": false, "kinetic_energy": "F 97%", "motion": "bends SiF₆ groups"}, {"frequency_cm-1": 308, "symmetry": "Ag", "relative_intensity": null, "raman_active": true, "kinetic_energy": "F 96%", "motion": "stretches Ag–F"}, {"frequency_cm-1": 350, "symmetry": "Bu (⊥ b)", "relative_intensity": 3, "raman_active": false, "kinetic_energy": "F 96%", "motion": "bends SiF₆ groups"}, {"frequency_cm-1": 355, "symmetry": "Bg", "relative_intensity": null, "raman_active": true, "kinetic_energy": "F 100%", "motion": "bends SiF₆ groups"}, {"frequency_cm-1": 390, "symmetry": "Ag", "relative_intensity": null, "raman_active": true, "kinetic_energy": "F 91%", "motion": "stretches Ag–F"}, {"frequency_cm-1": 409, "symmetry": "Bu (⊥ b)", "relative_intensity": 30, "raman_active": false, "kinetic_energy": "F 80%", "motion": "stretches Ag–F"}, {"frequency_cm-1": 414, "symmetry": "Ag", "relative_intensity": null, "raman_active": true, "kinetic_energy": "F 98%", "motion": "bends SiF₆ groups"}, {"frequency_cm-1": 445, "symmetry": "Au (∥ b)", "relative_intensity": 3, "raman_active": false, "kinetic_energy": "F 76%, Si 23%", "motion": "bends SiF₆ groups"}, {"frequency_cm-1": 452, "symmetry": "Ag", "relative_intensity": null, "raman_active": true, "kinetic_energy": "F 97%"}, {"frequency_cm-1": 470, "symmetry": "Ag", "relative_intensity": null, "raman_active": true, "kinetic_energy": "F 95%", "motion": "stretches Ag–F"}, {"frequency_cm-1": 485, "symmetry": "Bu (⊥ b)", "relative_intensity": 3, "raman_active": false, "kinetic_energy": "F 70%, Si 25%", "motion": "bends SiF₆ groups"}, {"frequency_cm-1": 489, "symmetry": "Bg", "relative_intensity": null, "raman_active": true, "kinetic_energy": "F 100%", "motion": "stretches Si–F antisymmetrically"}, {"frequency_cm-1": 498, "symmetry": "Bu (⊥ b)", "relative_intensity": 14, "raman_active": false, "kinetic_energy": "F 76%, Si 21%", "motion": "bends SiF₆ groups"}, {"frequency_cm-1": 624, "symmetry": "Bu (⊥ b)", "relative_intensity": 100, "raman_active": false, "kinetic_energy": "F 50%, Si 49%", "motion": "stretches Si–F antisymmetrically"}, {"frequency_cm-1": 672, "symmetry": "Ag", "relative_intensity": null, "raman_active": true, "kinetic_energy": "F 100%", "motion": "stretches Si–F symmetrically"}, {"frequency_cm-1": 719, "symmetry": "Bu (⊥ b)", "relative_intensity": 48, "raman_active": false, "kinetic_energy": "Si 57%, F 42%", "motion": "stretches Si–F antisymmetrically"}, {"frequency_cm-1": 726, "symmetry": "Au (∥ b)", "relative_intensity": 78, "raman_active": false, "kinetic_energy": "Si 60%, F 40%", "motion": "stretches Si–F antisymmetrically"}]}, "ground_state": {"method": "r²SCAN", "program": "dft", "energy_above_hull_meV_per_atom": 42, "magnetic_order": "antiferromagnetic"}, "notes_on_the_results": {"notes": ["The Born charges, as means over directions and each element's atoms, are 2.25 for Ag, 4.13 for Si and −1.08 for F. A line's dipole needn't follow from the mean Born charges, since their principal values run from 3.20 to 5.19 for Si and from −2.34 to −0.48 for F.", "The remaining notes are on the crystal's structure and ground state.", "Without a U, the gap in r²SCAN of a compound with moments on an open d shell can be several times too narrow."]}, "run_times": {"this_property": ["r²SCAN finite-difference Γ-point phonons with their ground state (22 atoms, 100 k-points, spin-polarised): 9.2 min on 16 vCPUs (Intel Xeon).", "r²SCAN single point with Berry-phase polarisation, 21 runs (22 atoms, 6×6×6 k-mesh, spin-polarised): 17 s to 1.9 min each on 16 vCPUs, summing to 25 min.", "HSE06 single point (22 atoms, 32 k-points, spin-polarised): 29 s on 16 vCPUs (Intel Xeon).", "HSE06 DFPT permittivity and Born charges with their ground state (22 atoms, 32 k-points, further k-points of its own for the field's response, spin-polarised): 7.2 min on 32 vCPUs (Intel Xeon).", "Together these used 13 vCPU-hours."]}}